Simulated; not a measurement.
{"formula": "BiB2O4F", "space_group": "P3_2", "property": "elastic stiffness", "method": {"name": "r²SCAN, from the stresses under strains of about 1% with the atoms relaxed, at 0 K", "program": "dft", "known_error": "In our tests of r²SCAN on semiconductors and insulators without moments, the bulk modulus was typically 6% from the measured one (167 crystals), and the shear modulus 4%, mostly too high (57)."}, "notes": ["The constants are the independent ones, in Voigt's notation, with x along a and y in the plane of a and b.", "The first three moduli are a polycrystal's, as Hill's means of Reuss's and Voigt's bounds, and they give the sound speeds and the Debye temperature. The hydrostatic bulk modulus is a single crystal's, in the limit of zero pressure. The minimum conductivity is Cahill's estimate of what vibrations alone would carry in the same solid fully disordered, at high temperature, and isn't the crystal's.", "An elastically stable crystal can still have unstable vibrations.", "The values leave out spin–orbit coupling.", "The remaining notes are on the crystal's structure and ground state.", "With spin–orbit coupling a gap in r²SCAN is usually too narrow, so it needn't be nearer the real one than the gap without."], "values": {"bulk_modulus_GPa": 96.7, "shear_modulus_GPa": 61.5, "young_modulus_GPa": 152, "poisson_ratio": 0.24, "elastically_stable": true, "elastic_constants_GPa": {"C11": 170, "C12": 33.3, "C13": 65.8, "C33": 218, "C44": 56.3, "C14": -4.5, "C15": -7.0}, "density_g_per_cm3": 6.17, "hydrostatic_bulk_modulus_GPa": 94.8, "bulk_modulus_bounds_GPa": [94.8, 98.6], "shear_modulus_bounds_GPa": [60.6, 62.4], "universal_anisotropy_index": 0.19, "bulk_over_shear_modulus": 1.57, "young_moduli_along_x_y_z_GPa": [147, 147, 176], "linear_compressibilities_along_x_y_z_per_TPa": [4.27, 4.27, 2.0], "longitudinal_sound_speed_km_per_s": 5.38, "transverse_sound_speed_km_per_s": 3.16, "mean_sound_speed_km_per_s": 3.5, "debye_temperature_K": 475, "minimum_lattice_thermal_conductivity_W_per_m_K": 1.4}, "structure": {"cell": {"a": 6.721, "c": 6.47}, "sites": [["Bi", "3a", 0.0392, 0.4332, 0], ["B", "3a", 0.0171, 0.3967, 0.4508], ["B", "3a", 0.0236, 0.9035, 0.0019], ["O", "3a", 0.0372, 0.0944, 0.886], ["O", "3a", 0.1491, 0.5915, 0.3148], ["O", "3a", 0.1531, 0.3528, 0.6006], ["O", "3a", 0.3113, 0.1093, 0.6408], ["F", "3a", 0.5766, 0.1439, 0.9029]], "relaxed_in": "r²SCAN", "starting_structure": "a measured one from the Crystallography Open Database"}, "ground_state": {"method": "r²SCAN", "program": "dft", "energy_above_hull_meV_per_atom": 0, "magnetic_order": "none"}, "notes_on_the_results": {"notes": ["The remaining notes are on the crystal's structure and ground state.", "Without spin–orbit coupling, a wide gap in r²SCAN of an oxide of Bi is typically within about 10% of the measured edge of absorption."]}, "run_times": {"this_property": ["r²SCAN relaxation in a fixed cell for the elastic constants, 5 runs (24 atoms, 96 k-points): from 46 s (4 steps) to 2.8 min (7 steps) on 16 vCPUs, summing to 9.7 min."]}}